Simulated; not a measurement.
{"formula": "MnCoIr6", "space_group": "P4/mmm", "property": "optical response and colour of a metal", "method": {"name": "r²SCAN", "program": "our DFT code", "known_error": "In our tests on 21 metals, its reflectance near 633 nm missed the measured one by 4 percentage points in the median, but by 19 to 28 in copper, TiN and AuAl₂, and in an earlier test by 38 in VN."}, "notes": ["The spectrum is that of independent particles, without local fields or spin–orbit coupling. The free electrons' damping isn't calculated, but taken as 0.1 eV. The transitions between bands are smeared by 0.1 eV, and their lifetimes, which would smooth peaks and dips, are left out.", "A reflectance is a flat surface's at normal incidence, and the colour is that of its mirror reflection in daylight. They and ε are means over polarisations. The film is free-standing and has that mean ε, and the sunlight is AM1.5G. The sphere is far smaller than the wavelength, and a value for a range is a mean over photon energy.", "These are the figures of the magnetic order that is given, and can change much with that order. The plasma energy and colour can be far off if the moments are false.", "The lowest plasmon is taken as the first energy at which ε₁ rises through zero with an ε₂ under 2, or under 5 if that zero is sharp.", "The remaining notes are on the crystal's structure and ground state.", "r²SCAN puts the magnetic metals Cr, Fe and Co too low in energy beside many of their compounds, so one that has been made can seem unstable, most of all where that element is among its competing phases.", "r²SCAN can give a metal moments that are too large, or that the real one lacks, and can choose the wrong order."], "structure": {"cell": {"a": 5.383, "c": 3.793}, "sites": [["Mn", "1a", 0, 0, 0], ["Co", "1c", 0.5, 0.5, 0], ["Ir", "2f", 0, 0.5, 0], ["Ir", "4k", 0.2529, 0.2529, 0.5]], "relaxed_in": "r²SCAN", "starting_structure": "a calculated one from the Alexandria database"}, "values": {"unscreened_plasma_energy_of_free_electrons_eV": 5.75, "least_unscreened_plasma_energy_over_polarisations_eV": 5.25, "polarisation_of_plasmon_and_onset": "across c", "lowest_plasmon_eV": null, "interband_onset_eV": null, "reflectance_percent": {"450 nm": 73, "550 nm": 70, "633 nm": 70, "650 nm": 70}, "permittivity_at_633_nm": {"ε1": -13, "ε2": 39}, "interband_ε2": {"0.5 eV": 167, "0.75 eV": 106, "1 eV": 73, "1.25 eV": 57, "1.5 eV": 47, "2 eV": 39, "3 eV": 20, "5 eV": 7.6}, "plasmonic_quality_−ε1/ε2_at_633_nm": 0.34, "colour_CIELAB": {"L*": 87, "a*": 1, "b*": -2, "C*": 2}, "sunlight_absorbed_by_an_opaque_piece_percent": 25, "daylight_through_a_10_nm_film_percent": 10, "width_of_hyperbolic_range_eV": 0.0, "absorption_of_a_small_sphere_in_water_um2_per_um3": {"400 to 700 nm": 7.5, "700 to 1350 nm": 2.4}, "mean_interband_ε2_from_800_to_2500_nm": 83}, "ground_state": {"method": "r²SCAN", "program": "our DFT code", "energy_above_hull_meV_per_atom": 35, "magnetic_order": "ferrimagnetic"}, "repeats": [{"of": "a metal's optical spectrum", "report": ["Where the record gives no value, any figure that this repeat has for it isn't a value either.", "Optical spectrum by independent particles, in VASP with r²SCAN, on the structure that r²SCAN relaxed in our DFT code, without local fields or spin–orbit coupling. It takes from our DFT code what the highest bands add to ε₁. The free electrons' damping isn't calculated, but taken as 0.1 eV. VASP smears the transitions by 0.25 eV, against 0.1 in our DFT code, so more of the lowest ones' absorption can show at 0.5 eV.", "Its atoms' moments differ from our DFT code's by up to 4.2 μB, so it may be in another magnetic state. Its values are judged all the same.", "The free electrons' plasma energy is 5.47 eV (5.4 across c and 5.6 along c). The mean ε₁ first rises through zero at 8.66 eV, but with an ε₂ of 3.5 that is too damped to count as a plasmon. With such a loss a zero counts only if its width is under a fifth of its energy, and this one's width is 5.10 eV. The mean ε has no plasmon up to 24 eV.", "The transitions between bands give a mean ε₂ of 198 at 0.5 eV, 74 at 1 eV, 32 at 2 eV, 21 at 3 eV and 8.0 at 5 eV. It is already over 1 at 0.3 eV, the lowest energy that is looked at, so no onset is given.", "At 633 nm (1.96 eV) the mean ε is −17 + 34i, so that −ε₁/ε₂ is 0.50, and a flat surface reflects 71%, as a mean over polarisations.", "It reflects 68% at 450 nm, 68% at 550 nm and 72% at 650 nm. In daylight that is a lightness L* of 86, with a* = 2 (red is positive and green negative) and b* = 1 (yellow is positive and blue negative), for a chroma of 2.", "An opaque piece absorbs 26% of sunlight (AM1.5G), and a free film 10 nm thick, with its ε averaged over directions, would pass 12% of daylight.", "A sphere of it in water, far smaller than the wavelength, has a cross-section for absorption, in μm² for each μm³, of 8.7 from 400 to 700 nm and 2.3 from 700 to 1350 nm, as means over photon energy. It has no strong, clear peak between 0.5 and 5 eV, but rises to 57 by 5 eV. The sphere's plasmon needs ε₁ near −3.5 and a small ε₂.", "From 800 to 2500 nm the transitions between bands give a mean ε₂ of 87. Within that range their ε₂ is 198 at 0.5 eV, 107 at 0.75 eV, 74 at 1 eV, 58 at 1.25 eV and 47 at 1.5 eV.", "Between 0.3 and 8 eV, ε₁ has opposite signs for two polarisations over no range that is 0.05 eV wide, so it isn't hyperbolic.", "These values are from the mean of the spectra on several k-meshes, whose plasma energies are 5.3, 5.4 and 5.7 eV."]}], "notes_on_the_results": {"notes": ["The free electrons' plasma energy is 5.75 eV (6.0 across c and 5.3 along c). The plasmon is given for light polarised across c, where the crystal conducts best. That polarisation's ε₁ first rises through zero at 8.87 eV, but with an ε₂ of 3.5 that is too damped to count as a plasmon. With such a loss a zero counts only if its width is under a fifth of its energy, and this one's width is 7.86 eV. That polarisation has no plasmon up to 24 eV.", "For light polarised across c, the ε₂ of the transitions between bands is already over 1 at 0.3 eV, the lowest energy that is looked at, so no onset is given.", "The absorption of a small sphere of it in water has no strong, clear peak between 0.5 and 5 eV, but rises to 56 μm² per μm³ by 5 eV. The sphere's plasmon needs ε₁ near −3.5 and a small ε₂."]}, "run_times": {"this_property": ["Our DFT code, r²SCAN single point with independent-particle optics (8 atoms, 784 k-points, 392-point k-mesh for the optics, 146 bands, k·p interpolation between the k-points, spin-polarised): 2.5 min on 4 vCPUs (AMD EPYC)."]}}